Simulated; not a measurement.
{"material": "Fm-3m Ni(100) on Fm-3m TaN(100)", "family": "joints between two conductors", "design": {"substrate": "TaN Fm-3m", "film": "Ni", "fit": 1}, "method": "One abrupt interface between two stoichiometric slabs in vacuum, at 0 K, with the film strained to the substrate. Indices are on the axes of each space group's standard setting. Each crystal was relaxed beforehand in r²SCAN+rVV10 in VASP. The learned potential PET-MAD ranked its faces and endings, and with D3 chose the arrangement, and but for magnetic metals and some other magnets set the film's thinning and inner displacements and each slab's far face, which DFT holds as they are. r²SCAN+rVV10 in our DFT code (PAW, 480 eV, dipole correction) relaxed up to 6 Å on each side of the interface, and the same atoms of each slab alone, for up to three pairs of endings. The values are those of the pair with the highest work of separation less the cost of its two cuts, which is the potential's less what the bare slabs gain in DFT.", "check_against_measurements": {"summary": "The works were compared with published values for 30 pairs. The 6 pairs of solid elements, whose values rest on estimated surface energies, were 0.27 J/m² off (root mean square), but the 24 of a metal on a carbide, nitride or boride, mostly measured as liquid drops and then raised by 28% (the median by which the solid metals' calculated surface energies exceed their liquids' measured surface tensions), were 1.3 J/m² too high on average, and their differences hardly beat predicting none (1.15 against 1.26 J/m²). The work functions of 41 faces, nearly all of elements, were 0.31 eV off, and 0.11 eV too low on average. Works between other compounds, and the distance, are unchecked. About a fifth of the library was added after this comparison: most of its magnets, ordered alloys and semimetals, every crystal of over 24 atoms, and those with Pr, Nd or a noble gas.", "properties": {"work of separation": {"bar": "missed, with an error in a change of 1.18 J/m², against a bar of 0.45 and 1.44 for predicting no change", "least_change_taken_as_resolved": "1.45 J/m²"}, "contact potential": {"bar": "missed, with an error in a change of 0.41 eV, against a bar of 0.30 and 0.82 for predicting no change", "least_change_taken_as_resolved": "0.45 eV"}}}, "warnings": ["Nothing tests how far the two crystals would react in time, or whether this interface could be grown. Other faces, endings or oxygen contents can give very different values."], "substrate": {"formula": "TaN", "space_group": "Fm-3m", "lattice_lengths_A": [4.389, 4.389, 4.389], "face": "(100)", "cells_in_the_ending": 1, "outer_planes_before_relaxing": "TaN, TaN at 2.2 Å", "on_the_relaxed_bare_face": "each element's outermost atom lies at a depth of 0.0 Å for N and 0.4 Å for Ta", "bare_work_function_eV": 3.16}, "film": {"formula": "Ni", "space_group": "Fm-3m", "lattice_lengths_A": [3.469, 3.469, 3.469], "face": "(100)", "cells_in_the_ending": 1, "outer_planes_before_relaxing": "Ni, Ni at 1.7 Å", "note": "The lattice lengths are the unstrained crystal's, and the bare levels the strained film's.", "bare_work_function_eV": 5.06}, "fit": "8 cells of Ni(100) on 5 of TaN(100), with [010] along [01-3], in 48.1 Å² and 116 atoms; the film is strained by +0.0% and +0.0% in the plane and +0.0% along its normal", "values": {"work_of_separation_J_per_m2": 3.37, "shortest_distance_across_A": 2.23, "contact_potential_eV": 1.9}, "standard_errors": {}, "definitions": {"work_of_separation_J_per_m2": "The energy to part the interface into two relaxed slabs, with the film still strained.", "shortest_distance_across_A": "The shortest distance between an atom of the substrate and one of the film.", "contact_potential_eV": "The film's work function less the substrate's, on the bare faces that join."}, "search": ["the learned potential PET-MAD, with D3's dispersion, relaxed 32 placings, and has a work of separation of 3.60 J/m² for this one", "TaN ends, before relaxing and in one cell of its face, in TaN, TaN at 2.2 Å", "in the search, ferromagnetic Ni kept its bulk's structure throughout"], "other_endings": [], "bonding": "shortest distance across 2.23 Å (Ni–Ta, the film's atom first); contacts within 1.17 times their covalent radii and 0.7 Å of both atoms' shortest: Ni–Ta 27.0 per nm² at 2.23–2.85 Å, Ni–N 2.1 per nm² at 2.26 Å", "structure": {"cell_A": [[3.103, 6.206, 0.0], [-6.206, 3.103, 0.0], [0.0, 0.0, 38.4]], "symbols": "Ta N Ta N Ta N Ta N Ta N Ta N Ta N Ta N Ta N Ta N Ta N Ta N Ta N Ta N Ta N Ta N Ta N Ta N Ta N Ta N Ta N Ta N Ta N Ta N Ta N Ta N Ta N Ta N Ta N Ta N Ni Ni Ni Ni Ni Ni Ni Ni Ni Ni Ni Ni Ni Ni Ni Ni Ni Ni Ni Ni Ni Ni Ni Ni Ni Ni Ni Ni Ni Ni Ni Ni Ni Ni Ni Ni Ni Ni Ni Ni Ni Ni Ni Ni Ni Ni Ni Ni Ni Ni Ni Ni Ni Ni Ni Ni", "substrate_atoms": 60, "positions_from_the_learned_potential_A": [[-1.83, 4.55, 7.48], [-3.38, 3.0, 7.11], [-3.34, 3.02, 9.4], [-1.79, 4.58, 9.65], [-1.84, 4.57, 11.87], [-3.4, 3.01, 11.66], [-3.48, 3.09, 13.94], [-1.86, 4.61, 14.0], [-1.68, 4.6, 16.15], [-3.25, 3.08, 16.24], [-3.4, 2.99, 18.81], [-1.81, 4.63, 18.23], [-1.83, 7.65, 7.48], [-3.38, 6.11, 7.11], [-3.34, 6.13, 9.4], [-1.79, 7.68, 9.65], [-1.84, 7.67, 11.87], [-3.4, 6.11, 11.66], [-3.36, 6.11, 13.86], [-1.77, 7.58, 13.99], [-1.78, 7.82, 16.14], [-3.35, 6.16, 16.11], [-3.35, 6.15, 18.68], [-1.84, 7.69, 18.22], [-4.93, 4.55, 7.48], [2.83, 6.11, 7.11], [2.87, 6.13, 9.4], [-4.89, 4.58, 9.65], [-4.95, 4.57, 11.87], [2.8, 6.11, 11.66], [3.01, 6.18, 13.94], [-4.96, 4.74, 14.0], [-4.89, 4.49, 16.14], [2.79, 6.14, 16.24], [2.91, 6.21, 18.8], [-4.86, 4.62, 18.22], [1.27, 4.55, 7.48], [-0.28, 3.0, 7.11], [-0.24, 3.02, 9.4], [1.31, 4.58, 9.65], [1.26, 4.57, 11.87], [-0.3, 3.01, 11.66], [-0.21, 3.24, 13.94], [1.49, 4.64, 13.99], [1.2, 4.62, 16.13], [-0.23, 2.96, 16.22], [-0.3, 3.1, 18.8], [1.33, 4.56, 18.22], [-1.83, 1.45, 7.48], [-0.28, 6.11, 7.11], [-0.24, 6.13, 9.4], [-1.79, 1.48, 9.65], [-1.84, 1.46, 11.87], [-0.3, 6.11, 11.66], [-0.16, 6.07, 13.98], [-1.76, 1.56, 13.98], [-1.85, 1.45, 16.14], [-0.3, 6.21, 16.28], [-0.17, 6.11, 18.8], [-1.79, 1.5, 18.28], [-0.23, 4.61, 31.29], [1.32, 3.83, 29.55], [-0.23, 4.61, 27.82], [1.32, 3.83, 26.08], [-0.23, 4.61, 24.35], [1.32, 3.83, 22.61], [-0.23, 4.61, 20.88], [-1.79, 1.5, 31.29], [-0.23, 0.73, 29.55], [-1.79, 1.5, 27.82], [-0.23, 0.73, 26.08], [-1.79, 1.5, 24.35], [-0.23, 0.73, 22.61], [-1.79, 1.5, 20.88], [0.54, 2.28, 31.29], [-4.11, 4.61, 29.55], [0.54, 2.28, 27.82], [-4.11, 4.61, 26.08], [0.54, 2.28, 24.35], [-4.11, 4.61, 22.61], [0.54, 2.28, 20.88], [-3.34, 6.16, 31.29], [-1.79, 5.38, 29.55], [-3.34, 6.16, 27.82], [-1.79, 5.38, 26.08], [-3.34, 6.16, 24.35], [-1.79, 5.38, 22.61], [-3.34, 6.16, 20.88], [2.09, 5.38, 31.29], [-2.56, 7.71, 29.55], [2.09, 5.38, 27.82], [-2.56, 7.71, 26.08], [2.09, 5.38, 24.35], [-2.56, 7.71, 22.61], [2.09, 5.38, 20.88], [-4.89, 3.05, 31.29], [-3.34, 2.28, 29.55], [-4.89, 3.05, 27.82], [-3.34, 2.28, 26.08], [-4.89, 3.05, 24.35], [-3.34, 2.28, 22.61], [-4.89, 3.05, 20.88], [-2.56, 3.83, 31.29], [-1.01, 3.05, 29.55], [-2.56, 3.83, 27.82], [-1.01, 3.05, 26.08], [-2.56, 3.83, 24.35], [-1.01, 3.05, 22.61], [-2.56, 3.83, 20.88], [-1.01, 6.93, 31.29], [0.54, 6.16, 29.55], [-1.01, 6.93, 27.82], [0.54, 6.16, 26.08], [-1.01, 6.93, 24.35], [0.54, 6.16, 22.61], [-1.01, 6.93, 20.88]], "relaxed_positions_A": [[-1.83, 4.55, 7.48], [-3.38, 3.0, 7.11], [-3.34, 3.02, 9.4], [-1.79, 4.58, 9.65], [-1.84, 4.57, 11.87], [-3.4, 3.01, 11.66], [-3.44, 3.05, 14.19], [-1.87, 4.56, 14.01], [-1.75, 4.58, 16.17], [-3.28, 3.06, 16.48], [-3.37, 2.97, 18.8], [-1.8, 4.62, 18.27], [-1.83, 7.65, 7.48], [-3.38, 6.11, 7.11], [-3.34, 6.13, 9.4], [-1.79, 7.68, 9.65], [-1.84, 7.67, 11.87], [-3.4, 6.11, 11.66], [-3.25, 6.15, 13.79], [-1.66, 7.55, 13.99], [-1.71, 7.72, 16.15], [-3.31, 6.14, 16.11], [-3.31, 6.15, 18.8], [-1.84, 7.68, 18.27], [-4.93, 4.55, 7.48], [2.83, 6.11, 7.11], [2.87, 6.13, 9.4], [-4.89, 4.58, 9.65], [-4.95, 4.57, 11.87], [2.8, 6.11, 11.66], [3.09, 6.15, 13.87], [-4.89, 4.76, 14.07], [-4.84, 4.47, 16.16], [2.87, 6.13, 16.22], [2.93, 6.2, 18.81], [-4.85, 4.66, 18.26], [1.27, 4.55, 7.48], [-0.28, 3.0, 7.11], [-0.24, 3.02, 9.4], [1.31, 4.58, 9.65], [1.26, 4.57, 11.87], [-0.3, 3.01, 11.66], [-0.18, 3.22, 13.86], [1.53, 4.64, 14.03], [1.23, 4.63, 16.14], [-0.2, 3.01, 16.23], [-0.26, 3.08, 18.8], [1.39, 4.55, 18.25], [-1.83, 1.45, 7.48], [-0.28, 6.11, 7.11], [-0.24, 6.13, 9.4], [-1.79, 1.48, 9.65], [-1.84, 1.46, 11.87], [-0.3, 6.11, 11.66], [-0.18, 6.0, 14.22], [-1.73, 1.49, 13.93], [-1.85, 1.48, 16.11], [-0.26, 6.15, 16.5], [-0.13, 6.1, 18.8], [-1.72, 1.49, 18.32], [-0.25, 4.61, 31.25], [1.3, 3.84, 29.51], [-0.25, 4.61, 27.78], [1.3, 3.84, 26.04], [-0.25, 4.61, 24.32], [1.28, 3.84, 22.64], [-0.25, 4.61, 20.88], [-1.8, 1.51, 31.25], [-0.25, 0.73, 29.51], [-1.8, 1.51, 27.78], [-0.25, 0.73, 26.04], [-1.8, 1.51, 24.32], [-0.27, 0.75, 22.58], [-1.81, 1.52, 20.58], [0.53, 2.28, 31.25], [-4.13, 4.61, 29.51], [0.53, 2.28, 27.78], [-4.13, 4.61, 26.04], [0.52, 2.27, 24.32], [-4.13, 4.59, 22.64], [0.56, 2.29, 20.89], [-3.35, 6.16, 31.25], [-1.8, 5.39, 29.51], [-3.35, 6.16, 27.78], [-1.8, 5.39, 26.04], [-3.35, 6.16, 24.32], [-1.77, 5.39, 22.63], [-3.36, 6.17, 21.03], [2.08, 5.39, 31.25], [-2.57, 7.71, 29.51], [2.08, 5.39, 27.78], [-2.57, 7.71, 26.04], [2.07, 5.4, 24.32], [-2.57, 7.74, 22.63], [2.08, 5.36, 20.88], [-4.9, 3.06, 31.25], [-3.35, 2.28, 29.51], [-4.9, 3.06, 27.78], [-3.35, 2.28, 26.04], [-4.9, 3.06, 24.32], [-3.33, 2.27, 22.57], [-4.9, 3.07, 20.88], [-2.57, 3.84, 31.25], [-1.02, 3.06, 29.51], [-2.57, 3.84, 27.78], [-1.02, 3.06, 26.04], [-2.56, 3.82, 24.32], [-1.04, 3.04, 22.58], [-2.58, 3.87, 20.88], [-1.02, 6.94, 31.25], [0.53, 6.16, 29.51], [-1.02, 6.94, 27.78], [0.53, 6.16, 26.04], [-1.01, 6.95, 24.32], [0.54, 6.19, 22.57], [-1.06, 6.94, 20.87]], "largest_force_eV_per_A": 0.043}, "run_times": ["structure search with the learned potential PET-MAD and D3 (116 atoms): 172 s on 16 vCPUs (AMD EPYC).", "r²SCAN+rVV10 relaxation of a slab in our DFT code, 3 runs (56 to 116 atoms): 109 to 976 s each on 16 vCPUs (AMD EPYC).", "r²SCAN+rVV10 single point of a slab in our DFT code (116 atoms): 554 s on 60 vCPUs (AMD EPYC).", "r²SCAN+rVV10 single point of a slab in our DFT code, 2 runs (56 to 60 atoms): 77 to 525 s each on 16 vCPUs (AMD EPYC, Intel Xeon)."]}